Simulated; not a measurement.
{"formula": "SrGaSn", "space_group": "P6_3/mmc", "property": "orbital make-up of the electronic states", "method": {"name": "r²SCAN, with Löwdin's projections of the states", "program": "our DFT code", "known_error": "In our tests on 61 crystals, our DFT code and VASP agreed within 0.05 eV on a centre and 1 point on a share nine times in ten, but another choice of orbitals often changes a share by 10 to 60% of itself, and typically moves a centre by 0.1 eV, or by 0.3 for an early metal's d and 0.7 for a metal's p."}, "notes": ["Our DFT code projects the states on free atoms' orbitals, made orthogonal by Löwdin's method, and our own script averages over energy, so counts and shares are approximate.", "A shell's centre is the mean energy of the middle 80% of its filled states, over all its element's atoms, and its marks are the means around their 10% and 90% points. Its count includes its share of the bonds, so a formally empty shell has one too.", "Energies are from the Fermi level, and states are counted down to −17 eV. A shell may have gaps between its marks, so its centre is a mean and needn't be a level. Weight in a distant band can pull a mark far out, and the centre too.", "Densities of states are of both spins, and are converged to about 5%, except beside narrow peaks and in dips. Those at the Fermi level are averaged over about 0.1 eV, so beside a steep edge they take in its tail.", "The rest of the states lies in shells that aren't named, such as most elements' outer s, or in no orbital, as between the atoms. Most metals' empty p shells aren't projected on, so their neighbours' counts and shares take in part of that weight.", "The empty d shell of Sr is projected on for the shares, and not for the counts.", "The d shell of Sr is wide enough to take in part of the neighbours' states, so its weight at the Fermi level can be too high.", "These states are calculated without spin–orbit coupling, which would split Sn 5p."], "values": {"filled_shells": {"Ga 4s": {"electrons_per_atom": 1.3, "centre_eV": -6.75, "lower_mark_eV": -9.3, "upper_mark_eV": -3.3}, "Ga 4p": {"electrons_per_atom": 2.4, "centre_eV": -3.06, "lower_mark_eV": -7.8, "upper_mark_eV": -1.2}, "Sn 5s": {"electrons_per_atom": 1.4, "centre_eV": -7.76, "lower_mark_eV": -9.5, "upper_mark_eV": -4.0}, "Sn 5p": {"electrons_per_atom": 3.3, "centre_eV": -2.57, "lower_mark_eV": -6.2, "upper_mark_eV": -1.2}}, "states_at_the_fermi_level_per_eV_per_atom": 0.17, "mean_states_per_eV_per_atom_in_ranges_from_the_fermi_level": {"−1.5 to 0 eV": 0.25, "−0.3 to 0 eV": 0.11, "0 to 0.3 eV": 0.28, "0 to 1.5 eV": 0.42}, "shares_at_the_fermi_level_percent": {"Sr 4d": 37, "Ga 4p": 22, "Sn 5p": 21, "Ga 4s": 11, "Sn 5s": 2, "the rest": 6}, "states_at_the_fermi_level_per_eV_per_atom_of_its_element": {"Sr 4d": 0.19, "Ga 4s": 0.059, "Ga 4p": 0.11, "Sn 5s": 0.011, "Sn 5p": 0.11}}, "structure": {"cell": {"a": 4.56, "c": 18.935}, "sites": [["Sr", "2a", 0, 0, 0], ["Sr", "2b", 0, 0, 0.25], ["Ga", "4f", "1/3", "2/3", 0.1607], ["Sn", "4f", "1/3", "2/3", 0.6164]], "relaxed_in": "r²SCAN", "starting_structure": "a measured one from the Crystallography Open Database"}, "ground_state": {"method": "r²SCAN", "program": "our DFT code", "energy_above_hull_meV_per_atom": 0, "magnetic_order": "none"}, "notes_on_the_results": {"notes": ["Within 1.5 eV of the Fermi level the density of states, per eV and atom and averaged over about 0.1 eV, is highest (0.76) at the lower end of that range. Within 1.5 eV of the Fermi level it is lowest (0.100) at −0.25 eV."]}, "run_times": {"this_property": ["Our DFT code, r²SCAN single point with density of states, 2 runs (12 atoms, 243 k-points, 1,156-point k-mesh for the density of states): 23 to 38 s each on 16 vCPUs.", "Of these, the runs added for the analysis of the shells (methods run: r²SCAN) used 10 vCPU-minutes.", "Of these, the runs added for the analysis of the Fermi level (methods run: r²SCAN) used 6.1 vCPU-minutes.", "A calculation may also rest on runs that weren't added for it."]}}